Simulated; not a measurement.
{"subject": "A step of wet etching: the Si–Si bond of Si(SiH₃)(OH)₂–SiH₃, attacked in water by water, with no further water molecules", "context": "The cluster is a free molecule that stands for one site of silicon, with no lattice to hold it. The etchant is met in rinses and every aqueous bath. Clusters and etchants are crossed systematically, so this needn't be a workable etch, and one step's rate isn't a film's etch rate.", "cluster_smiles": "O[Si:1](O)([SiH3])[SiH3:2]", "etchant_smiles": "[OH2:3]", "numbered_atoms": "1 is the centre, 2 leaves it, and 3 or an atom like it attacks. Protons on N, O, S and halogens are free to move, so the names are of the starting forms.", "total_charge": 0, "method": {"search": "A learned potential (OrbMol-v2), with a correction for the solvent that we fitted to DFT, searched at random for the complexes, intermediates and saddles, with protons passing directly or by way of the other molecules. It kept only paths on which the named etchant breaks the named bond, though a water may bind the centre too, and which leave the cluster's other bonds whole. So an attack by another of the molecules, on another bond or on a capping group may be faster. Most of that search ran on a quicker network that we taught to copy the potential, which then refined the lowest. All structures are closed shells, so no path by way of radicals, or of the solid's own electrons and holes, was searched.", "structures_and_vibrations": "B3LYP-D4 in PySCF, in a C-PCM continuum of water with SMD's radii (but at least 2 Å for metals), then converged the lowest candidates, followed each saddle downhill to both its ends by relaxations in short steps, and gave the vibrations, by differences of its forces. Its basis is def2-SVP on H to F, and def2-TZVP on heavier atoms without the main groups' f functions, with diffuse functions on N, chalcogens and halogens. Every structure, vibration and energy here is from DFT or beyond. ", "energies": "Final energies are single points by PySCF, in the def2-TZVPD basis with density fitting, in SMD's continuum of water at 25 °C, with SMD18's radii for Br and I and at least 2 Å for each metal. Elements past Kr have def2's scalar-relativistic core potentials, and there is no other relativity, no spin–orbit coupling and no counterpoise correction. The second continuum is C-PCM, with 1.2 times the van der Waals radii (1.32 Å for H, and at least 2.4 Å for metals) and no surface tensions. The values in a vacuum are on the same structures. There most ions with two or more negative charges don't bind their last electrons, which only the basis holds in. CCSD(T) is a composite estimate of its basis limit in a vacuum, with ωB97M-V's solvation energy added: Hartree–Fock in quadruple zeta, MP2's correlation extrapolated from triple and quadruple zeta (both by PySCF), and Psi4's DLPNO-CCSD(T) less its local MP2 in triple zeta, with its normal cut-offs, but for a tight one on pairs and looser ones on triples. The bases are jun-cc-pV(n+d)Z for H, B to F and Al to Cl, cc-pwCVnZ for the d block, and aug-cc-pwCVnZ less its highest diffuse shell for the heavier p block, with core potentials from Cu on. The d block's outer cores and the heavier p block's d shells are correlated, and other cores are frozen. On 14 small reactions of ours, the local approximation was 0.014 eV (0.6% of their mean size) from canonical CCSD(T) on average, and at most 0.04 eV (3%), and bound every complex a little too weakly.", "charges_and_bond_orders": "Charges, Wiberg's bond orders (both in intrinsic atomic orbitals) and frontier levels are ωB97M-V's in SMD. Atoms are numbered by their lines in that point's own structure, and angles are in degrees.", "free_energies": "A free energy adds to each method's energy the zero-point and thermal terms of a rigid rotor and harmonic oscillator, with Grimme's free-rotor entropy for soft modes, at 1 mol/L. Each state is the lowest arrangement that was found for it, with no symmetry number or entropy of conformers, so values are for one bond. Changes of conformer and of hydrogen bonds, the moves of protons away from an intermediate's centre or within the reactants' and products' complexes, and a metal's uptake of water are all taken to be fast.", "barriers_and_rates": "The barrier is the largest rise in free energy along the path, from the separate reactants, their complex, or any intermediate that is reached before that rise's top. B3LYP-D4, with estimated thermal terms, judges which minima off the path are so reached. But where such a minimum seemed deep enough to raise the barrier, and its way in lay within about 30 kJ/mol of that top, ωB97M-V at 25 °C settles it for all methods. Every method's barrier is along the path that is lowest by ωB97M-V, which needn't be its own lowest. Rates are Eyring's, with no tunnelling or recrossing. The continuum is that of pure water at 25 °C at every temperature, which is a rough stand-in for a hot or concentrated bath, and its own entropy is counted in the energy. Bringing molecules together costs a gas's entropy here, so a barrier from the separate reactants probably grows too fast with temperature, by roughly 15 kJ/mol in 100 K, and these rates give no reliable activation energy."}, "known_errors": "These calculations missed their check against measurements, in every method. On 31 measured rates of molecules in water, ωB97M-V's barriers are 13 kJ/mol (17%) off on average, which is over a hundredfold in rate. It orders 49 of 53 clearly different pairs of molecules' rates rightly, but its differences are about as far off as the measured ones are large. Against 19 etch rates of Si, Ge and their compounds, each taken as one site's barrier, it's 27 kJ/mol (30%) off, and orders only 16 of 21 clear pairs rightly, so it doesn't predict selectivities. Its 22 activation energies are 30 kJ/mol (51%) too low on average. No molecule tested an oxidation, fluoride's attack on Si, or any bond of Si or Ge but Si–O, and nothing tested HfO₂, ZrO₂, a low-k film or any III–V compound but AlN. For Si–Si and Si–H bonds, ωB97M-V's barriers are 4 kJ/mol (5%) off on average against five etch rates of silicon, in baths with no oxidant. In our own tests, three new searches in place of the one, with an earlier and less thorough way of following them up, moved 102 barriers by 4 kJ/mol (6%) on average, 13 of them by over 10, and by at most 26. Converging and vibrating the structures again in a triple-zeta basis on every atom moved 21 smaller cases' barriers by 1.2 kJ/mol (1.4%) on average, and by at most 4. The forces leave out the grid's response. Adding it, on a finer grid, moved 34 structures' free energies by 0.3 kJ/mol on average (0.4% of a typical barrier), and by at most 3.", "separate_reactants": {"about": "The zero of every level is the cluster alone at 1 mol/L, and the etchant together with its waters at 55.3 mol/L, each in the continuum.", "cluster": {"centre": "Si2", "centre's_charge": 1.08, "centre's_neighbours": [{"atoms": "Si2–Si5", "group": "SiH₃, which leaves", "length_ang": 2.353, "bond_order": 0.93, "charge": 0.33}, {"atoms": "Si2–O1", "group": "OH", "length_ang": 1.664, "bond_order": 0.75, "charge": -0.91, "hydrogen_bonds_accepted": 0, "angle_from_the_leaving_atom": 111}, {"atoms": "Si2–O3", "group": "OH", "length_ang": 1.664, "bond_order": 0.75, "charge": -0.91, "hydrogen_bonds_accepted": 0, "angle_from_the_leaving_atom": 104}, {"atoms": "Si2–Si4", "group": "SiH₃", "length_ang": 2.353, "bond_order": 0.93, "charge": 0.33, "angle_from_the_leaving_atom": 115}], "highest_filled_eV": -9.265, "lowest_empty_eV": 0.773}, "etchant_with_its_waters": {"molecules": "H₂O", "highest_filled_eV": -11.678}}, "mechanism": "direct: no adduct of the new group was found to lie on the path", "lowest_path_found": [{"point": "the reactants' complex", "molecules": "Si₃H₈O₂ + H₂O", "free_energy_at_25_C_kJ_per_mol": {"ωB97M-V": 5.9, "PBE0-D3(BJ)": 3.1, "r²SCAN-D4": 2.4, "LC-ωPBE-D3(BJ)": 6.7, "CCSD(T)": 6.9, "ωB97M-V in C-PCM": 4.7}, "energy_without_thermal_terms_by_ωB97M-V_kJ_per_mol": -19.7, "centre": "Si2", "centre's_charge": 1.08, "centre's_neighbours": [{"atoms": "Si2–Si5", "group": "SiH₃, which leaves", "length_ang": 2.355, "bond_order": 0.93, "charge": 0.32}, {"atoms": "Si2–O1", "group": "OH", "length_ang": 1.652, "bond_order": 0.78, "charge": -0.93, "hydrogen_bonds_accepted": 0, "angle_from_the_leaving_atom": 111}, {"atoms": "Si2–O3", "group": "OH", "length_ang": 1.668, "bond_order": 0.74, "charge": -0.91, "hydrogen_bonds_accepted": 0, "angle_from_the_leaving_atom": 104}, {"atoms": "Si2–Si4", "group": "SiH₃", "length_ang": 2.354, "bond_order": 0.93, "charge": 0.33, "angle_from_the_leaving_atom": 115}], "imaginary_modes_counted_as_real_per_cm": ["20i"]}, {"point": "saddle 1", "what": "Between the two ends of its descents, Si2–O6 forms, Si2–Si5 breaks and H16 moves from O6 to Si5.", "unstable_mode_per_cm": "214i", "that_mode_mostly_changes": ["Si5–H16"], "free_energy_at_25_C_kJ_per_mol": {"ωB97M-V": 134.9, "PBE0-D3(BJ)": 137.6, "r²SCAN-D4": 135.0, "LC-ωPBE-D3(BJ)": 151.9, "CCSD(T)": 148.3, "ωB97M-V in C-PCM": 138.8}, "energy_without_thermal_terms_by_ωB97M-V_kJ_per_mol": 102.9, "centre": "Si2", "centre's_charge": 1.42, "centre's_neighbours": [{"atoms": "Si2–Si5", "group": "SiH₃, which leaves", "length_ang": 3.144, "bond_order": 0.28, "charge": -0.2}, {"atoms": "Si2–O1", "group": "OH", "length_ang": 1.642, "bond_order": 0.77, "charge": -0.89, "hydrogen_bonds_accepted": 0, "angle_from_the_leaving_atom": 82}, {"atoms": "Si2–O3", "group": "OH", "length_ang": 1.654, "bond_order": 0.74, "charge": -0.91, "hydrogen_bonds_accepted": 0, "angle_from_the_leaving_atom": 170}, {"atoms": "Si2–Si4", "group": "SiH₃", "length_ang": 2.322, "bond_order": 0.94, "charge": 0.36, "angle_from_the_leaving_atom": 78}, {"atoms": "Si2–O6", "group": "OH₂", "length_ang": 1.814, "bond_order": 0.46, "charge": -0.67, "hydrogen_bonds_accepted": 0, "angle_from_the_leaving_atom": 75}], "other_changing_bonds": [{"atoms": "Si5–H16", "length_ang": 2.503, "bond_order": 0.07}]}, {"point": "the products' complex", "molecules": "Si₂H₆O₃ + SiH₄", "free_energy_at_25_C_kJ_per_mol": {"ωB97M-V": -101.2, "PBE0-D3(BJ)": -81.3, "r²SCAN-D4": -95.3, "LC-ωPBE-D3(BJ)": -88.2, "CCSD(T)": -95.0, "ωB97M-V in C-PCM": -103.1}, "energy_without_thermal_terms_by_ωB97M-V_kJ_per_mol": -123.6, "centre": "Si2", "centre's_charge": 1.55, "centre's_neighbours": [{"atoms": "Si2–Si5", "group": "SiH₄, which leaves", "length_ang": 4.176, "bond_order": 0, "charge": 0.58}, {"atoms": "Si2–O1", "group": "OH", "length_ang": 1.648, "bond_order": 0.74, "charge": -0.91, "hydrogen_bonds_accepted": 0}, {"atoms": "Si2–O3", "group": "OH", "length_ang": 1.649, "bond_order": 0.74, "charge": -0.91, "hydrogen_bonds_accepted": 0}, {"atoms": "Si2–Si4", "group": "SiH₃", "length_ang": 2.341, "bond_order": 0.9, "charge": 0.3}, {"atoms": "Si2–O6", "group": "OH", "length_ang": 1.647, "bond_order": 0.76, "charge": -0.9, "hydrogen_bonds_accepted": 0}]}], "barrier": {"at_25_C_kJ_per_mol": {"ωB97M-V": 134.9, "PBE0-D3(BJ)": 137.6, "r²SCAN-D4": 135.0, "LC-ωPBE-D3(BJ)": 151.9, "CCSD(T)": 148.3, "ωB97M-V in C-PCM": 138.8}, "range_over_the_methods_kJ_per_mol": 17.0, "that_range_as_percent_of_ωB97M-V's_barrier": 13, "by_ωB97M-V_it_runs": "from the separate reactants to saddle 1", "its_parts_by_ωB97M-V_kJ_per_mol": {"energy_in_a_vacuum": 129.5, "the_continuum": -26.5, "zero_point_energy": 5.8, "thermal_enthalpy": -3.2, "minus_T_times_entropy": 29.3}, "the_same_rise_by_the_structures'_B3LYP-D4_kJ_per_mol": 154.2}, "rates": [{"celsius": 25, "barrier_by_ωB97M-V_kJ_per_mol": 134.9, "log10_of_the_rate_per_second_in_pure_water": {"ωB97M-V": -10.8, "PBE0-D3(BJ)": -11.3, "r²SCAN-D4": -10.9, "LC-ωPBE-D3(BJ)": -13.8, "CCSD(T)": -13.2, "ωB97M-V in C-PCM": -11.5}}, {"celsius": 80, "barrier_by_ωB97M-V_kJ_per_mol": 140.1, "log10_of_the_rate_per_second_in_pure_water": {"ωB97M-V": -7.9, "PBE0-D3(BJ)": -8.3, "r²SCAN-D4": -7.9, "LC-ωPBE-D3(BJ)": -10.4, "CCSD(T)": -9.8, "ωB97M-V in C-PCM": -8.4}}, {"celsius": 160, "barrier_by_ωB97M-V_kJ_per_mol": 147.7, "log10_of_the_rate_per_second_in_pure_water": {"ωB97M-V": -4.9, "PBE0-D3(BJ)": -5.2, "r²SCAN-D4": -4.9, "LC-ωPBE-D3(BJ)": -6.9, "CCSD(T)": -6.5, "ωB97M-V in C-PCM": -5.3}}], "net_reaction": {"about": "That bond's reaction with the neutral reagent, between separate molecules in the continuum with no explicit water, each at 1 mol/L but for water, which is pure. Against eight measured equilibria, ωB97M-V's net reactions are 28 kJ/mol (109%) too favourable for the four in which HF replaces a borate's OH, and 6 (47%) off on average for the rest.", "smiles": "O + O[Si](O)([SiH3])[SiH3] >> O[Si](O)(O)[SiH3] + [SiH4]", "free_energy_at_25_C_kJ_per_mol": {"ωB97M-V": -127.6, "PBE0-D3(BJ)": -106.6, "r²SCAN-D4": -122.2, "LC-ωPBE-D3(BJ)": -113.1, "CCSD(T)": -122.5, "ωB97M-V in C-PCM": -131.7}, "energy_without_thermal_terms_by_ωB97M-V_kJ_per_mol": -112.7}, "other_saddles_or_held_points": {"about": "These are the structures' own B3LYP-D4 energies, with no thermal terms, above the reactants' complex. None is on the paths above.", "list": [{"between": ["the products' complex", "an intermediate with the bond broken and a new group on the centre"], "is_a_saddle": true, "energy_kJ_per_mol": 143.9, "changing_bonds_ang": ["O–H 1.13", "Si–H 1.95"]}, {"between": ["the reactants' complex", "an intermediate with the bond broken and a new group on the centre"], "is_a_saddle": true, "energy_kJ_per_mol": 175.7, "changing_bonds_ang": ["Si–Si 3.13"]}]}, "starts_in_the_search": 9728, "series": ["Si–SiH₃, with OH or SiH₃ on the centre, in which what changes is the number of SiH₃ groups on the centre", "Si(SiH₃)–SiH₃, with H or OH on the centre, in which what changes is the number of OH groups on the centre", "Si(SiH₃)–SiH₃, with OH or F on the centre, in which what changes is the number of F groups on the centre", "M(OH)₂ with two M′H₃ groups, one of which leaves, in which what changes is the elements M and M′", "Si(SiH₃)(OH)₂–SiH₃ with each etchant"], "structures_ang": {"the separate cluster": ["O -1.272 -1.494 0.429", "Si -0.250 -0.180 0.429", "O -0.117 0.490 1.946", "Si -1.259 1.321 -1.077", "Si 1.951 -0.820 -0.104", "H -1.014 -2.288 0.924", "H -0.899 0.903 2.347", "H -2.605 1.724 -0.587", "H -0.422 2.542 -1.217", "H -1.409 0.693 -2.417", "H 2.867 0.349 -0.034", "H 1.998 -1.378 -1.482", "H 2.433 -1.861 0.844"], "the reactants' complex": ["O 0.387 0.225 1.466", "Si 0.298 0.528 -0.156", "O 1.802 0.497 -0.879", "Si -0.658 2.671 -0.341", "Si -0.886 -1.173 -1.273", "O 0.737 -2.361 2.179", "H 0.530 -0.716 1.750", "H 2.445 1.183 -0.640", "H -0.777 3.063 -1.772", "H -2.016 2.694 0.264", "H 0.184 3.685 0.352", "H -1.052 -0.841 -2.714", "H -0.168 -2.472 -1.171", "H -2.237 -1.336 -0.673", "H -0.047 -2.882 1.940", "H 1.458 -2.764 1.669"], "saddle 1": ["O 0.442 1.654 -1.206", "Si -0.670 0.704 -0.459", "O -2.106 1.418 -0.862", "Si -0.793 0.402 1.839", "Si 1.852 -1.087 0.106", "O -0.913 -0.780 -1.473", "H 1.376 1.411 -1.105", "H -2.264 1.704 -1.776", "H -1.847 1.253 2.465", "H -1.110 -1.024 2.097", "H 0.517 0.752 2.438", "H 2.911 -0.005 0.006", "H 2.527 -2.176 -0.706", "H 2.112 -1.594 1.505", "H -1.796 -1.169 -1.646", "H -0.237 -1.462 -1.221"], "the products' complex": ["O 1.192 -1.274 -1.316", "Si -0.375 -0.784 -1.167", "O -1.075 -1.674 -2.367", "Si -0.666 1.524 -1.432", "Si 1.040 0.360 2.592", "O -0.999 -1.138 0.315", "H 1.841 -0.927 -0.686", "H -2.031 -1.591 -2.504", "H -0.234 1.931 -2.794", "H 0.143 2.269 -0.433", "H -2.097 1.890 -1.257", "H -0.174 1.186 2.392", "H 1.780 0.236 1.313", "H 1.920 1.018 3.591", "H 0.665 -0.986 3.087", "H -0.929 -2.040 0.666"]}, "run_times": ["search by a learned potential (OrbMol-v2) plus a model of solvation, 3 runs (11 to 16 atoms): 25 to 720 s each on 16 vCPUs (AMD EPYC, Intel Xeon).", "convergence of saddles, with the descents to their ends, by B3LYP-D4 in C-PCM water, in PySCF, 5 runs (16 atoms): 70 to 528 s each on 4 vCPUs (AMD EPYC, Intel Xeon).", "relaxation of the lowest candidates by B3LYP-D4 in C-PCM water, in PySCF, 6 runs (3 to 16 atoms): 15 to 238 s each on 4 vCPUs (AMD EPYC, Intel Xeon).", "vibrations by B3LYP-D4 in C-PCM water, in PySCF, 3 runs (16 atoms): 158 to 163 s each on 16 vCPUs (AMD EPYC, Intel Xeon).", "def2-TZVPD single points in PySCF, in four functionals in SMD water, and in ωB97M-V also in C-PCM and a vacuum, 8 runs (3 to 16 atoms): 18 to 228 s each on 4 vCPUs (AMD EPYC, Intel Xeon).", "vibrations by B3LYP-D4 in C-PCM water, in PySCF, 4 runs (3 to 13 atoms): 7 to 368 s each on 4 vCPUs (AMD EPYC).", "search by a learned potential (OrbMol-v2) plus a model of solvation, 2 runs (3 to 5 atoms): 10 to 16 s each on 4 vCPUs (AMD EPYC)."]}